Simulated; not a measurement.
{"formula": "SrCr2F6", "space_group": "C2/m", "property": "Bader charges", "method": {"name": "r²SCAN+U (U = 1 eV on Cr), with Bader's analysis of the density", "program": "our DFT code", "known_error": "In our tests on over 100 crystals, our DFT code's and VASP's mean charges of an element differed by 0.01 e in the median, and by about 0.3 e at most, in perchlorates, where our DFT code's match a calculation with all the electrons."}, "notes": ["A Bader charge is not an oxidation state: in a salt it's usually smaller, and in an alloy it also counts how the atoms share the space.", "Our own script averages the atoms' charges, and gives any maximum of the density on a bond between two like atoms of a non-metal or metalloid to those atoms.", "The remaining notes are on the crystal's structure and ground state.", "In our tests on five chlorides and bromides, the gap in r²SCAN with a U was up to 1.5 eV too narrow. We have tested no fluoride, whose gap may be several eV too narrow.", "r²SCAN+U can choose the wrong magnetic order, or give one to a crystal that really has none."], "caution": "The crystal's structure or ground state is in some doubt; see the notes after the results.", "structure": {"cell": {"a": 5.936, "b": 9.096, "c": 5.14, "beta": 94.42}, "sites": [["Sr", "2a", 0, 0, 0], ["Cr", "4h", 0, 0.3325, 0.5], ["F", "4i", 0.3561, 0, 0.2876], ["F", "8j", 0.1556, 0.1824, 0.7218]], "relaxed_in": "r²SCAN+U (U = 1 eV on Cr)", "starting_structure": "a calculated one from the Alexandria database"}, "values": {"mean_charges_e": {"Sr": 1.75, "Cr": 1.59, "F": -0.82}, "mean_basin_volumes_Å3": {"Sr": 17.8, "Cr": 10.9, "F": 16.4}}, "ground_state": {"method": "r²SCAN+U", "program": "our DFT code", "energy_above_hull_meV_per_atom": 71, "magnetic_order": "antiferromagnetic"}, "notes_on_the_results": {"notes": ["The remaining notes are on the crystal's structure and ground state.", "The lowest calculated mixture of competing phases rests on the fitted energy of Cr, with which that metal's compounds are usually off by 0.1 eV for each of its atoms, and seldom by over 0.3. Alloys and other metal-rich compounds of Cr are left out in r²SCAN+U, and one of them might lower the mixture."]}, "run_times": {"this_property": ["Our DFT code, r²SCAN+U single point with Bader charges (18 atoms, 144 k-points, spin-polarised): 38 s on 16 vCPUs (AMD EPYC)."]}}